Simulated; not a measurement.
{"material": "Mn₂Ga₅ on 4H-SiC(0001)", "family": "contacts to silicon carbide", "design": {"semiconductor": "4H-SiC", "face": "(0001)", "contact": "Mn2Ga5"}, "method": "Our DFT code. The contact is strained by up to 7% to fit the semiconductor's face, in up to eight orientations. For each, the learned potential PET-MAD searches where the two crystals end and how their outer atoms lie. Cells are ranked by its interface energy plus its energy for straining 1 nm of the contact. The lowest four, of those within 0.4 J/m² of the lowest, are relaxed in r²SCAN with PAW at 480 eV. Each alternates semiconductor and contact, with no vacuum and two interfaces, which are searched separately. Unless the face is polar, its barrier is the mean of the two. The electrostatic potential in the semiconductor's middle places the bulk's HSE06 band edges against r²SCAN's Fermi level, and the result is the mean over the cells. A cell's k-mesh is shifted to leave out the zone's centre and its other high-symmetry points, so that r²SCAN's narrow gap holds the Fermi level back less. VASP supplied the edges' small steps from the k-mesh to the true extrema, and the valence edge's rise by spin–orbit coupling.", "check_against_measurements": {"summary": "This method failed its comparison with measurements on such contacts. Against 8 published barriers of cleanly laid or reacted contacts on bare 6H-SiC, it was 0.39 eV off (root mean square), and 0.18 eV too high on average. Seven more, on oxygen-covered 3C-SiC, were 0.71 eV too low. Over all 15, the difference between two contacts was 0.51 eV off, which is worse than the 0.41 eV of predicting none, and had the right sign in only 12 of 23 pairs that differ by 0.2 eV or more. Most compounds, and interface energies, are unchecked. The calculated gaps are 0.11 to 0.14 eV under the measured ones in Hara's thesis (Kyoto University). So these values are this method's, and aren't known to be a real contact's.", "properties": {}}, "no_result": "1 of its 1 cells gave no result, as their electrons didn't reach self-consistency, their distances or energies were impossible, or their runs were lost.", "run_times": ["structure search with the learned potential PET-MAD, 2 runs (169 to 225 atoms): 868 to 1,071 s each on 16 vCPUs (AMD EPYC)."]}